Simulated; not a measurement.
{"material": "amorphous Si₀.₉Ge₀.₁O₂ on 4H-SiC", "family": "amorphous insulators on GaN and silicon carbide", "design": {"channel": "4H-SiC", "host": "Si", "guest": "Ge", "share": 0.1, "nitrogen": 0}, "what": "one cell of amorphous Si₀.₉Ge₀.₁O₂", "formula": "Ge4O78Si35", "method": "Quenched from the melt with the learned potential PET-MAD, which also gave the vibrations, and relaxed with its cell in r²SCAN (our DFT code). The gap with vibrations is from one snapshot, so its difference from the gap at rest is noisy. A gap is at Γ. It passes over one filled level for every 20 anions, and up to as many empty ones that are spread over fewer than ten atoms. The optical permittivity is from r²SCAN in VASP.", "check_against_measurements": {"summary": "Barriers for holes were compared with 18 photoemission values from three groups, mostly of simple oxides on GaN. A change of insulator within one group's values was 0.63 eV off, against 1.03 eV for predicting no change, but among the metal oxides alone it was hardly better than predicting no change. Barriers for electrons failed the same check (1.6 eV off, no better than no change), and oxynitrides, the interface's own dipole and the other properties are unchecked.", "properties": {"barrier for holes": {"bar": "missed, with an error in a change of 0.63 eV, where 0.5 was allowed and predicting no change gives 1.03", "least_change_taken_as_resolved": "0.65 eV"}}, "failed": {"barrier for electrons": "an error in a change of 1.63 eV, against a bar of 0.50 and 1.60 for predicting no change"}}, "known_limit": "Against 12 measured cases on GaN and SiC, ten of this method's conduction edges were within about 0.8 eV, as often high as low. MgO's was about 3 eV too low, and that of an oxide of Al and Ti 1.5 eV too high. So a change in the barrier for electrons between insulators was no better than predicting none.", "caveats": ["By our own rule, a cell is partly crystallised if its cations' strongest Bragg peak is over half a perfect crystal's. Glassy ones have 0.15 to 0.4 of it, and some lie between.", "The hybrid's gaps of these glasses can miss those of real films by about 2 eV either way. Silica's is 9.9 eV against a measured 8.9 (Afanas'ev and Stesmans, 2000), and MgO's barriers on GaN are 2.3 eV for holes and 0.1 for electrons, against a measured 1.2 and 2.8 (Supardan and colleagues, 2019)."], "quench_ps": 13.8, "partly_crystallised": false, "density_g_cm3": 2.408, "optical_permittivity_zz": 2.173, "gap_ev": {"r2scan": 5.282, "hse06": 6.431, "dielectric_dependent_pbe0": 9.433, "dielectric_dependent_pbe0_with_vibrations": 9.105}, "cations": {"Ge": {"anions_around": 4.0, "median_bond_angstrom": 1.747}, "Si": {"anions_around": 4.029, "median_bond_angstrom": 1.619}}, "largest_force_left_ev_angstrom": 0.046, "structure_from_learned_potential": {"lattice_angstrom": [[12.035, 0.0, 0.0], [0.0, 12.035, 0.0], [0.0, 0.0, 12.035]], "sites_fractional": [["O", 0.5997, 0.2298, 0.8831], ["Si", 0.0615, 0.9337, 0.2281], ["O", 0.5083, 0.5536, 0.954], ["O", 0.7978, 0.8066, 0.8684], ["Si", 0.8228, 0.9212, 0.1965], ["O", 0.9727, 0.6971, 0.3477], ["Si", 0.8208, 0.4781, 0.7793], ["O", 0.7271, 0.8879, 0.1073], ["O", 0.527, 0.9866, 0.5127], ["Ge", 0.0797, 0.1617, 0.8633], ["O", 0.4546, 0.3186, 0.7364], ["O", 0.1962, 0.0783, 0.8476], ["O", 0.3556, 0.4705, 0.3078], ["O", 0.0428, 0.8595, 0.5216], ["O", 0.166, 0.9771, 0.1531], ["O", 0.0757, 0.2744, 0.7744], ["O", 0.9537, 0.8987, 0.1575], ["O", 0.83, 0.587, 0.8603], ["Si", 0.6154, 0.0765, 0.4791], ["Si", 0.8387, 0.1256, 0.5443], ["O", 0.1446, 0.5836, 0.9823], ["O", 0.8432, 0.1817, 0.6658], ["O", 0.6372, 0.6375, 0.5641], ["O", 0.68, 0.828, 0.6856], ["O", 0.355, 0.1423, 0.4467], ["Si", 0.6856, 0.5122, 0.5699], ["Si", 0.504, 0.6756, 0.8923], ["O", 0.9955, 0.6825, 0.6493], ["Si", 0.4427, 0.4524, 0.0197], ["Ge", 0.2971, 0.7813, 0.7898], ["O", 0.7523, 0.6454, 0.3282], ["Si", 0.3181, 0.6144, 0.5975], ["O", 0.1804, 0.6088, 0.3261], ["Ge", 0.7589, 0.1453, 0.3074], ["Si", 0.6568, 0.7753, 0.0706], ["O", 0.8286, 0.0529, 0.2206], ["O", 0.4305, 0.3399, 0.9483], ["Si", 0.106, 0.6338, 0.7091], ["O", 0.1634, 0.0507, 0.5069], ["Si", 0.7838, 0.3434, 0.1558], ["O", 0.1318, 0.3979, 0.1144], ["O", 0.3337, 0.9212, 0.8038], ["O", 0.4006, 0.342, 0.5272], ["Si", 0.7824, 0.879, 0.7562], ["O", 0.7386, 0.4724, 0.4519], ["Si", 0.4579, 0.8783, 0.4808], ["O", 0.4984, 0.4199, 0.1387], ["Si", 0.3135, 0.0556, 0.7887], ["O", 0.5865, 0.4292, 0.6039], ["Si", 0.715, 0.2947, 0.908], ["Si", 0.2273, 0.8564, 0.1399], ["O", 0.0422, 0.6489, 0.1544], ["O", 0.3895, 0.5154, 0.6535], ["O", 0.3311, 0.9223, 0.4971], ["O", 0.8933, 0.8705, 0.681], ["Si", 0.4453, 0.244, 0.4479], ["Si", 0.4712, 0.2544, 0.8528], ["O", 0.9714, 0.0747, 0.8181], ["O", 0.5492, 0.6755, 0.7642], ["O", 0.4732, 0.2958, 0.3258], ["O", 0.4747, 0.8435, 0.3515], ["O", 0.7141, 0.2554, 0.2305], ["Si", 0.0497, 0.4017, 0.8272], ["O", 0.3195, 0.4929, 0.0501], ["O", 0.1404, 0.8121, 0.2539], ["O", 0.3581, 0.8574, 0.1606], ["O", 0.6431, 0.0678, 0.3472], ["O", 0.8466, 0.7549, 0.5034], ["O", 0.3776, 0.6735, 0.255], ["O", 0.9683, 0.7201, 0.9661], ["Si", 0.3146, 0.5924, 0.3414], ["Si", 0.0821, 0.6818, 0.2754], ["Si", 0.9457, 0.7902, 0.5889], ["O", 0.9492, 0.0528, 0.5316], ["O", 0.9734, 0.4005, 0.9471], ["O", 0.727, 0.0501, 0.5476], ["O", 0.173, 0.787, 0.0408], ["O", 0.8109, 0.2043, 0.8827], ["O", 0.5613, 0.1977, 0.5012], ["Si", 0.0506, 0.9873, 0.4793], ["Si", 0.4763, 0.4201, 0.2714], ["Si", 0.4499, 0.7837, 0.2349], ["Si", 0.0796, 0.6856, 0.0298], ["O", 0.3418, 0.7291, 0.663], ["O", 0.4066, 0.1354, 0.8467], ["O", 0.8115, 0.8486, 0.3091], ["O", 0.9302, 0.4108, 0.7534], ["O", 0.5775, 0.7681, 0.9612], ["O", 0.5046, 0.7888, 0.5654], ["O", 0.7692, 0.46, 0.2229], ["O", 0.7209, 0.4016, 0.8285], ["O", 0.5742, 0.5015, 0.3195], ["O", 0.8278, 0.196, 0.4275], ["O", 0.9139, 0.3073, 0.1544], ["Si", 0.7085, 0.517, 0.3285], ["Si", 0.1951, 0.4624, 0.011], ["Ge", 0.0213, 0.3201, 0.0568], ["Si", 0.4589, 0.402, 0.633], ["O", 0.0375, 0.9911, 0.3432], ["O", 0.3744, 0.7148, 0.8935], ["O", 0.7668, 0.009, 0.7862], ["O", 0.7583, 0.688, 0.0453], ["O", 0.3482, 0.6262, 0.4664], ["O", 0.0885, 0.5265, 0.7813], ["O", 0.728, 0.3408, 0.0344], ["Si", 0.848, 0.118, 0.7871], ["Si", 0.2957, 0.0506, 0.5276], ["O", 0.5654, 0.7586, 0.1711], ["O", 0.158, 0.7373, 0.7859], ["Si", 0.839, 0.6966, 0.9339], ["O", 0.1781, 0.3893, 0.9018], ["Si", 0.843, 0.7333, 0.3714], ["Si", 0.5938, 0.7323, 0.6483], ["O", 0.1863, 0.5966, 0.6065], ["O", 0.7809, 0.5213, 0.6598], ["O", 0.061, 0.1882, 0.0072], ["O", 0.3182, 0.0813, 0.6559]]}, "structure_after_r2scan": {"lattice_angstrom": [[12.086, -0.212, -0.043], [-0.212, 12.033, -0.073], [-0.043, -0.073, 11.962]], "sites_fractional": [["O", 0.5944, 0.2312, 0.8838], ["Si", 0.0695, 0.933, 0.2306], ["O", 0.508, 0.5589, 0.9523], ["O", 0.7996, 0.804, 0.8719], ["Si", 0.8323, 0.9209, 0.1989], ["O", 0.9759, 0.6959, 0.3476], ["Si", 0.818, 0.4803, 0.7795], ["O", 0.7343, 0.8893, 0.1096], ["O", 0.5207, 0.9955, 0.5135], ["Ge", 0.0788, 0.1646, 0.8615], ["O", 0.4497, 0.3125, 0.7325], ["O", 0.191, 0.0825, 0.8356], ["O", 0.3528, 0.4698, 0.3046], ["O", 0.0447, 0.8582, 0.5273], ["O", 0.175, 0.9781, 0.1576], ["O", 0.0653, 0.2734, 0.7694], ["O", 0.9611, 0.8995, 0.158], ["O", 0.8332, 0.5847, 0.8672], ["Si", 0.6142, 0.0813, 0.4767], ["Si", 0.841, 0.1243, 0.546], ["O", 0.1427, 0.5864, 0.9755], ["O", 0.8511, 0.179, 0.6692], ["O", 0.6282, 0.6388, 0.5606], ["O", 0.6849, 0.8248, 0.6846], ["O", 0.3537, 0.1376, 0.4416], ["Si", 0.6787, 0.5167, 0.5724], ["Si", 0.504, 0.6806, 0.8922], ["O", 0.9945, 0.6777, 0.6482], ["Si", 0.4398, 0.4577, 0.0159], ["Ge", 0.2977, 0.7801, 0.7905], ["O", 0.7544, 0.643, 0.3264], ["Si", 0.3169, 0.61, 0.5973], ["O", 0.1825, 0.6096, 0.3288], ["Ge", 0.7653, 0.142, 0.3089], ["Si", 0.6597, 0.777, 0.0731], ["O", 0.8405, 0.0521, 0.2271], ["O", 0.4272, 0.3447, 0.9435], ["Si", 0.1057, 0.6309, 0.7036], ["O", 0.163, 0.0515, 0.5177], ["Si", 0.7846, 0.3403, 0.1567], ["O", 0.1297, 0.4058, 0.1109], ["O", 0.3262, 0.9225, 0.8049], ["O", 0.3986, 0.3385, 0.5217], ["Si", 0.7862, 0.8752, 0.7593], ["O", 0.7339, 0.4745, 0.4562], ["Si", 0.4556, 0.8818, 0.4827], ["O", 0.4934, 0.4248, 0.1352], ["Si", 0.3107, 0.0559, 0.7874], ["O", 0.58, 0.4315, 0.6072], ["Si", 0.7127, 0.2937, 0.9081], ["Si", 0.2327, 0.8581, 0.1419], ["O", 0.0485, 0.645, 0.1544], ["O", 0.3801, 0.5081, 0.6541], ["O", 0.3278, 0.9197, 0.4963], ["O", 0.8979, 0.8661, 0.6871], ["Si", 0.4435, 0.2425, 0.4407], ["Si", 0.4676, 0.2553, 0.8523], ["O", 0.9671, 0.0738, 0.8269], ["O", 0.5469, 0.6777, 0.7635], ["O", 0.4661, 0.2951, 0.3176], ["O", 0.4767, 0.8458, 0.3539], ["O", 0.7181, 0.2463, 0.228], ["Si", 0.0438, 0.4008, 0.8213], ["O", 0.3181, 0.4989, 0.0432], ["O", 0.1451, 0.8117, 0.2553], ["O", 0.3629, 0.8579, 0.1622], ["O", 0.6478, 0.0632, 0.3466], ["O", 0.8485, 0.7512, 0.5044], ["O", 0.3796, 0.6732, 0.2549], ["O", 0.9689, 0.723, 0.9724], ["Si", 0.3158, 0.5915, 0.3411], ["Si", 0.0857, 0.6804, 0.2773], ["Si", 0.9471, 0.787, 0.5925], ["O", 0.944, 0.0448, 0.5296], ["O", 0.9693, 0.3974, 0.9418], ["O", 0.7223, 0.0575, 0.5504], ["O", 0.1765, 0.7886, 0.041], ["O", 0.805, 0.2028, 0.8837], ["O", 0.5622, 0.2031, 0.4898], ["Si", 0.0506, 0.9855, 0.4845], ["Si", 0.4717, 0.4208, 0.2681], ["Si", 0.4527, 0.7851, 0.2358], ["Si", 0.0813, 0.686, 0.0297], ["O", 0.3453, 0.7235, 0.6663], ["O", 0.4014, 0.1356, 0.8533], ["O", 0.8205, 0.8466, 0.3103], ["O", 0.9241, 0.4144, 0.7473], ["O", 0.5816, 0.7725, 0.9619], ["O", 0.5042, 0.7967, 0.569], ["O", 0.7685, 0.454, 0.2283], ["O", 0.72, 0.3991, 0.8276], ["O", 0.5729, 0.4998, 0.3193], ["O", 0.8344, 0.1961, 0.43], ["O", 0.9142, 0.3099, 0.1523], ["Si", 0.707, 0.5148, 0.3304], ["Si", 0.1929, 0.4671, 0.0054], ["Ge", 0.0199, 0.3227, 0.0535], ["Si", 0.4525, 0.399, 0.6318], ["O", 0.0457, 0.9873, 0.3476], ["O", 0.3767, 0.7206, 0.8956], ["O", 0.7673, 0.0046, 0.7871], ["O", 0.7571, 0.6882, 0.049], ["O", 0.3531, 0.6223, 0.4674], ["O", 0.0907, 0.5222, 0.7735], ["O", 0.7268, 0.3407, 0.0353], ["Si", 0.8473, 0.1164, 0.7905], ["Si", 0.2963, 0.0485, 0.5276], ["O", 0.5674, 0.7614, 0.1729], ["O", 0.1589, 0.7346, 0.783], ["Si", 0.8398, 0.6967, 0.9393], ["O", 0.1728, 0.3897, 0.8977], ["Si", 0.8475, 0.7312, 0.3713], ["Si", 0.591, 0.7342, 0.6472], ["O", 0.1842, 0.5973, 0.5991], ["O", 0.7715, 0.5323, 0.666], ["O", 0.0644, 0.1925, 0.0064], ["O", 0.3276, 0.0808, 0.6553]]}, "run_times": ["r²SCAN and HSE06 on the channel's crystal in our DFT code (8 atoms): 8 s on 16 vCPUs (Intel Xeon).", "melt, quench and vibrations of the glass with PET-MAD, 6 runs (117 atoms): 914 to 1,904 s each on 4 vCPUs (AMD EPYC, Intel Xeon).", "r²SCAN relaxation of the glass in our DFT code, 6 runs (117 atoms): 102 to 720 s each on 16 vCPUs (AMD EPYC, Intel Xeon).", "levels of the glass in our DFT code, once with HSE06 and twice with dielectric-dependent PBE0, 6 runs (117 atoms): 226 to 558 s each on 16 vCPUs (AMD EPYC, Intel Xeon).", "melt and quench of the insulator on the channel with PET-MAD, 10 runs (288 atoms): 1,011 to 1,777 s each on 16 vCPUs (AMD EPYC).", "r²SCAN relaxation of the stack in our DFT code, 10 runs (384 atoms): 192 to 573 s each on 16 vCPUs (Intel Xeon)."]}